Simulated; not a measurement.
{"series": "Responses to fields and strains: Hf0.5Zr0.5O2 with 2n Sc on cation sites and n anion vacancies, in a cell of 32 formula units, as a (111) film at -2% strain", "what_changes": "the number n", "about": "These values are gathered from the members' own records, and the series may have further members that aren't given here. A pair of members is compared in the methods that have both. The methods disagree on it if two put it in opposite orders, each by more than any stated margin, and it's otherwise too close to tell if one is within that margin. Signs are counted likewise. A percentage is null where the mean size is within the margin. Agreement between methods doesn't show that they're right.", "quantities": [{"quantity": "the polar phase's static permittivity normal to the film", "methods_and_checks": ["DFT, for one domain at 0 K, from structures that the learned potential PET-MAD proposed. Each functional has its own relaxations. Against measurements, the static permittivity of stress-free cells in r²SCAN+rVV10 had errors of −31 to +145% (8 values) in HfO2 and its alloys and −11 to +27% (6 values) in ZrO2 and its alloys."], "members": [{"member": "n = 0 (Hf16Zr16O64)", "r²SCAN+rVV10": 23.0, "r²SCAN": 23.8, "PBEsol": 24.4, "LDA": 22.9}, {"member": "n = 1 (Hf15Zr15Sc2O63)", "r²SCAN+rVV10": 22.4, "r²SCAN": 23.0, "PBEsol": 23.7, "LDA": 22.4}, {"member": "n = 2 (Hf14Zr14Sc4O62)", "note": "In every method the polar cell lies 32 to 40% of the way from the pure phase to the tetragonal phase, so its piezoelectric constants can be far from an undistorted one's.", "r²SCAN+rVV10": 32.1, "r²SCAN": 33.7, "PBEsol": 36.0, "LDA": 36.0}], "agreement": {"margin": 0.3, "all methods": {"on_each_member's_sign": {"agree": 3, "disagree": 0}, "on_each_pair's_order": {"agree": 3, "disagree": 0}}, "r²SCAN against r²SCAN+rVV10": {"on_each_member's_sign": {"agree": 3, "disagree": 0}, "on_each_pair's_order": {"agree": 3, "disagree": 0}, "mean_difference": 1.0, "mean_absolute_difference_as_percent_of_the_mean_size": 3.9, "mean_absolute_difference_in_changes_between_members_as_percent_of_their_mean_size": 10.3}, "PBEsol against r²SCAN+rVV10": {"on_each_member's_sign": {"agree": 3, "disagree": 0}, "on_each_pair's_order": {"agree": 3, "disagree": 0}, "mean_difference": 2.2, "mean_absolute_difference_as_percent_of_the_mean_size": 8.5, "mean_absolute_difference_in_changes_between_members_as_percent_of_their_mean_size": 26.8}, "LDA against r²SCAN+rVV10": {"on_each_member's_sign": {"agree": 3, "disagree": 0}, "on_each_pair's_order": {"agree": 3, "disagree": 0}, "mean_difference": 1.27, "mean_absolute_difference_as_percent_of_the_mean_size": 5.2, "mean_absolute_difference_in_changes_between_members_as_percent_of_their_mean_size": 41.2}}}, {"quantity": "the polar phase's e33, in C/m²", "methods_and_checks": ["DFT, for one domain at 0 K, from structures that the learned potential PET-MAD proposed. Each functional has its own relaxations. Signs are for an axis along the polarisation, as counted from the fluorite structure. This quantity wasn't checked against measurements in HfO2 or ZrO2."], "members": [{"member": "n = 0 (Hf16Zr16O64)", "r²SCAN+rVV10": -1.94, "r²SCAN": -1.72, "PBEsol": -1.85, "LDA": -2.11}, {"member": "n = 1 (Hf15Zr15Sc2O63)", "r²SCAN+rVV10": -1.67, "r²SCAN": -1.43, "PBEsol": -1.59, "LDA": -1.86}, {"member": "n = 2 (Hf14Zr14Sc4O62)", "note": "In every method the polar cell lies 32 to 40% of the way from the pure phase to the tetragonal phase, so its piezoelectric constants can be far from an undistorted one's.", "r²SCAN": -0.06, "PBEsol": -0.33, "LDA": -0.46}]}, {"quantity": "the polar phase's d33 with its plane clamped, in pm/V", "methods_and_checks": ["DFT, for one domain at 0 K, from structures that the learned potential PET-MAD proposed. Each functional has its own relaxations. Signs are for an axis along the polarisation, as counted from the fluorite structure. This quantity wasn't checked against measurements in HfO2 or ZrO2."], "members": [{"member": "n = 0 (Hf16Zr16O64)", "r²SCAN+rVV10": -3.1, "r²SCAN": -3.34, "PBEsol": -3.06, "LDA": -2.74}, {"member": "n = 1 (Hf15Zr15Sc2O63)", "r²SCAN+rVV10": -2.7, "r²SCAN": -2.83, "PBEsol": -2.65, "LDA": -2.39}, {"member": "n = 2 (Hf14Zr14Sc4O62)", "note": "In every method the polar cell lies 32 to 40% of the way from the pure phase to the tetragonal phase, so its piezoelectric constants can be far from an undistorted one's.", "r²SCAN": -2.49, "PBEsol": -2.62, "LDA": -5.69}]}, {"quantity": "the tetragonal phase's static permittivity normal to the film, with its fourfold axis at about 55° to the film's normal", "methods_and_checks": ["DFT, for one domain at 0 K, from structures that the learned potential PET-MAD proposed. Each functional has its own relaxations. Against measurements, the static permittivity of stress-free cells in r²SCAN+rVV10 had errors of −31 to +145% (8 values) in HfO2 and its alloys and −11 to +27% (6 values) in ZrO2 and its alloys."], "members": [{"member": "n = 0 (Hf16Zr16O64)", "note": "In every method the tetragonal cell has distorted with the cell's own period, and only 0% of the Hf and Zr that could have eight bonds keep them. That can halve its permittivity.", "r²SCAN+rVV10": 19.4, "r²SCAN": 19.0, "PBEsol": 19.4, "LDA": 20.4}, {"member": "n = 1 (Hf15Zr15Sc2O63)", "note": "In r²SCAN+rVV10, r²SCAN and PBEsol the tetragonal cell has distorted with the cell's own period, and only 34 to 53% of the Hf and Zr that could have eight bonds keep them. That can halve its permittivity. The other methods are in a less distorted form.", "r²SCAN+rVV10": 35.9, "r²SCAN": 33.0, "PBEsol": 35.7, "LDA": 65.8}, {"member": "n = 2 (Hf14Zr14Sc4O62)", "note": "In r²SCAN the tetragonal cell has distorted with the cell's own period, and only 57% of the Hf and Zr that could have eight bonds keep them. That can halve its permittivity. The other methods are in a less distorted form.", "r²SCAN+rVV10": 42.6, "r²SCAN": 29.7, "PBEsol": 44.0, "LDA": 36.4}], "agreement": {"margin": 0.3, "all methods": {"on_each_member's_sign": {"agree": 3, "disagree": 0}, "on_each_pair's_order": {"disagree": 1}}, "r²SCAN against r²SCAN+rVV10": {"on_each_member's_sign": {"agree": 3, "disagree": 0}, "on_each_pair's_order": {"disagree": 1}, "mean_difference": -5.4, "mean_absolute_difference_as_percent_of_the_mean_size": 16.5, "mean_absolute_difference_in_changes_between_members_as_percent_of_their_mean_size": 53.9}, "PBEsol against r²SCAN+rVV10": {"on_each_member's_sign": {"agree": 3, "disagree": 0}, "on_each_pair's_order": {"agree": 3, "disagree": 0}, "mean_difference": 0.4, "mean_absolute_difference_as_percent_of_the_mean_size": 1.6, "mean_absolute_difference_in_changes_between_members_as_percent_of_their_mean_size": 6.9}, "LDA against r²SCAN+rVV10": {"on_each_member's_sign": {"agree": 3, "disagree": 0}, "on_each_pair's_order": {"disagree": 1}, "mean_difference": 8.23, "mean_absolute_difference_as_percent_of_the_mean_size": 37.9, "mean_absolute_difference_in_changes_between_members_as_percent_of_their_mean_size": 155.6}}}, {"quantity": "the monoclinic phase's static permittivity normal to the film, with its long axis (when stress-free) at about 55° to the film's normal, its twofold axis at about 55° to the film's normal and the normal within its acute angle", "methods_and_checks": ["DFT, for one domain at 0 K, from structures that the learned potential PET-MAD proposed. Each functional has its own relaxations. Against measurements, the static permittivity of stress-free cells in r²SCAN+rVV10 had errors of −31 to +145% (8 values) in HfO2 and its alloys and −11 to +27% (6 values) in ZrO2 and its alloys."], "members": [{"member": "n = 0 (Hf16Zr16O64)", "note": "In every method the monoclinic cell lies 35 to 40% of the way from the pure phase to the tetragonal phase, so its permittivity can be far from an undistorted one's.", "r²SCAN+rVV10": 20.2, "r²SCAN": 20.4, "PBEsol": 20.9, "LDA": 20.4}, {"member": "n = 1 (Hf15Zr15Sc2O63)", "note": "In every method the monoclinic cell lies 36 to 43% of the way from the pure phase to the tetragonal phase, so its permittivity can be far from an undistorted one's.", "r²SCAN+rVV10": 21.6, "r²SCAN": 21.4, "PBEsol": 22.0}], "agreement": {"margin": 0.2, "all methods": {"on_each_member's_sign": {"disagree": 0}, "on_each_pair's_order": {"agree": 1, "disagree": 0}}, "r²SCAN against r²SCAN+rVV10": {"on_each_member's_sign": {"disagree": 0}, "on_each_pair's_order": {"agree": 1, "disagree": 0}, "mean_difference": 0.0, "mean_absolute_difference_as_percent_of_the_mean_size": 1.0, "mean_absolute_difference_in_changes_between_members_as_percent_of_their_mean_size": 28.6}, "PBEsol against r²SCAN+rVV10": {"on_each_member's_sign": {"disagree": 0}, "on_each_pair's_order": {"agree": 1, "disagree": 0}, "mean_difference": 0.55, "mean_absolute_difference_as_percent_of_the_mean_size": 2.6, "mean_absolute_difference_in_changes_between_members_as_percent_of_their_mean_size": 21.4}}}]}